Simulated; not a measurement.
{"material": "Fm-3m Rh(111) on P6₃/mcm Sc₅Si₃(0001)", "family": "joints between two conductors", "design": {"substrate": "Sc5Si3", "film": "Rh", "fit": 1}, "method": "One abrupt interface between two stoichiometric slabs in vacuum, at 0 K, with the film strained to the substrate. Indices are on the axes of each space group's standard setting. Each crystal was relaxed beforehand in r²SCAN+rVV10 in VASP. The learned potential PET-MAD ranked its faces and endings, and with D3 chose the arrangement, and but for magnetic metals and some other magnets set the film's thinning and inner displacements and each slab's far face, which DFT holds as they are. r²SCAN+rVV10 in our DFT code (PAW, 480 eV, dipole correction) relaxed up to 6 Å on each side of the interface, and the same atoms of each slab alone, for up to three pairs of endings. The values are those of the pair with the highest work of separation less the cost of its two cuts, which is the potential's less what the bare slabs gain in DFT.", "check_against_measurements": {"summary": "The works were compared with published values for 30 pairs. The 6 pairs of solid elements, whose values rest on estimated surface energies, were 0.27 J/m² off (root mean square), but the 24 of a metal on a carbide, nitride or boride, mostly measured as liquid drops and then raised by 28% (the median by which the solid metals' calculated surface energies exceed their liquids' measured surface tensions), were 1.3 J/m² too high on average, and their differences hardly beat predicting none (1.15 against 1.26 J/m²). The work functions of 41 faces, nearly all of elements, were 0.31 eV off, and 0.11 eV too low on average. Works between other compounds, and the distance, are unchecked. About a fifth of the library was added after this comparison: most of its magnets, ordered alloys and semimetals, every crystal of over 24 atoms, and those with Pr, Nd or a noble gas.", "properties": {"work of separation": {"bar": "missed, with an error in a change of 1.18 J/m², against a bar of 0.45 and 1.44 for predicting no change", "least_change_taken_as_resolved": "1.45 J/m²"}, "contact potential": {"bar": "missed, with an error in a change of 0.41 eV, against a bar of 0.30 and 0.82 for predicting no change", "least_change_taken_as_resolved": "0.45 eV"}}}, "warnings": ["Nothing tests how far the two crystals would react in time, or whether this interface could be grown. Other faces, endings or oxygen contents can give very different values."], "substrate": {"formula": "Sc5Si3", "space_group": "P6_3/mcm", "lattice_lengths_A": [7.882, 7.882, 5.826], "face": "(0001)", "cells_in_the_ending": 1, "outer_planes_before_relaxing": "Sc₃Si₃, Sc₂ at 1.5 Å, Sc₃Si₃ at 2.9 Å", "on_the_relaxed_bare_face": "each element's outermost atom lies at a depth of 0.0 Å for Si and 0.0 Å for Sc", "bare_work_function_eV": 4.22}, "film": {"formula": "Rh", "space_group": "Fm-3m", "lattice_lengths_A": [3.795, 3.795, 3.795], "face": "(111)", "cells_in_the_ending": 1, "outer_planes_before_relaxing": "Rh, Rh at 2.2 Å", "note": "The lattice lengths are the unstrained crystal's, and the bare levels the strained film's.", "bare_work_function_eV": 5.27}, "fit": "9 cells of Rh(111) on 1 of Sc₅Si₃(0001), with [1-10] along [11-20], in 53.8 Å² and 86 atoms; the film is strained by −2.1% and −2.1% in the plane and +1.3% along its normal", "values": {"work_of_separation_J_per_m2": 4.31, "shortest_distance_across_A": 2.29, "contact_potential_eV": 1.05}, "standard_errors": {}, "definitions": {"work_of_separation_J_per_m2": "The energy to part the interface into two relaxed slabs, with the film still strained.", "shortest_distance_across_A": "The shortest distance between an atom of the substrate and one of the film.", "contact_potential_eV": "The film's work function less the substrate's, on the bare faces that join."}, "search": ["the learned potential PET-MAD, with D3's dispersion, relaxed 32 placings of 3 pairs of endings, and has a work of separation of 4.56 J/m² for this one", "Sc₅Si₃ ends, before relaxing and in one cell of its face, in Sc₃Si₃, Sc₂ at 1.5 Å, Sc₃Si₃ at 2.9 Å"], "other_endings": ["in the same DFT with Sc₅Si₃ ending in Sc₂, Sc₃Si₃ at 1.5 Å, Sc₂ at 2.9 Å, which ranks 0.40 J/m² behind: contact potential +2.80 eV and work of separation 3.91 J/m², with a bare work function of 2.47 eV for Sc₅Si₃ and Rh–Sc nearest across (its joined cell's furthest atom, of Rh, moved 0.71 Å)", "in the same DFT with Sc₅Si₃ ending in Sc, Sc₃Si₃ at 1.5 Å, Sc₂ at 2.9 Å (the cut goes through a plane of Sc₂, and leaves it partly filled, with Sc), which ranks 0.62 J/m² behind: contact potential +2.54 eV and work of separation 3.68 J/m², with a bare work function of 2.73 eV for Sc₅Si₃ and Rh–Sc nearest across (its joined cell's furthest atom, of Rh, moved 1.00 Å)"], "bonding": "shortest distance across 2.29 Å (Rh–Si, the film's atom first); contacts within 1.17 times their covalent radii and 0.7 Å of both atoms' shortest: Rh–Si 16.7 per nm² at 2.29–2.68 Å, Rh–Sc 16.7 per nm² at 2.46–2.98 Å", "structure": {"cell_A": [[7.882, 0.0, 0.0], [-3.941, 6.826, 0.0], [0.0, 0.0, 36.0]], "symbols": "Sc Sc Sc Sc Sc Si Si Si Sc Sc Sc Sc Sc Si Si Si Sc Sc Sc Sc Sc Si Si Si Sc Sc Sc Sc Sc Si Si Si Rh Rh Rh Rh Rh Rh Rh Rh Rh Rh Rh Rh Rh Rh Rh Rh Rh Rh Rh Rh Rh Rh Rh Rh Rh Rh Rh Rh Rh Rh Rh Rh Rh Rh Rh Rh Rh Rh Rh Rh Rh Rh Rh Rh Rh Rh Rh Rh Rh Rh Rh Rh Rh Rh", "substrate_atoms": 32, "positions_from_the_learned_potential_A": [[0.01, 4.56, 6.57], [3.94, 2.28, 6.57], [-0.96, 1.67, 8.18], [-2.01, 6.83, 8.17], [2.98, 5.15, 8.18], [-2.36, 4.09, 7.91], [4.73, 0.0, 7.91], [1.58, 2.74, 7.91], [3.94, 2.28, 9.44], [0.0, 4.55, 9.44], [-2.98, 5.16, 10.94], [5.96, 0.0, 10.94], [0.97, 1.67, 10.94], [-1.54, 2.68, 10.89], [3.09, 0.0, 10.89], [2.4, 4.15, 10.89], [-0.0, 4.55, 12.36], [3.94, 2.28, 12.36], [6.9, 1.68, 13.74], [1.95, 0.01, 13.74], [2.98, 5.14, 13.74], [-2.38, 4.13, 13.75], [0.83, 6.83, 13.75], [1.56, 2.7, 13.75], [3.94, 2.27, 15.46], [0.0, 4.56, 15.44], [-2.95, 5.15, 16.29], [2.0, 6.81, 16.28], [0.95, 1.7, 16.29], [-1.49, 2.61, 16.5], [-0.94, 6.82, 16.51], [2.44, 4.24, 16.5], [2.61, 1.53, 29.43], [3.92, 2.28, 27.26], [2.62, 3.05, 25.07], [2.62, 1.53, 22.85], [3.93, 2.29, 20.65], [2.6, 2.95, 18.39], [5.24, 1.53, 29.43], [6.55, 2.28, 27.26], [5.24, 3.05, 25.07], [5.24, 1.53, 22.86], [-1.33, 2.32, 20.68], [5.17, 3.11, 18.38], [-0.02, 1.53, 29.43], [1.3, 2.28, 27.26], [-0.01, 3.05, 25.07], [-0.01, 1.53, 22.86], [1.3, 2.28, 20.63], [-0.01, 3.08, 18.33], [-0.02, 6.08, 29.43], [5.24, 0.01, 27.26], [3.93, 0.77, 25.07], [-0.01, 6.08, 22.86], [5.26, 0.01, 20.64], [4.02, 0.8, 18.39], [2.61, 6.08, 29.43], [7.87, 0.01, 27.26], [6.56, 0.77, 25.07], [2.61, 6.08, 22.85], [7.87, 0.01, 20.69], [6.63, 0.85, 18.48], [-2.64, 6.08, 29.43], [2.61, 0.01, 27.26], [1.3, 0.77, 25.07], [-2.63, 6.08, 22.86], [2.65, 0.0, 20.68], [1.34, 0.67, 18.48], [1.3, 3.8, 29.43], [2.61, 4.56, 27.26], [1.3, 5.32, 25.07], [1.3, 3.8, 22.86], [2.59, 4.54, 20.67], [1.27, 5.3, 18.31], [3.93, 3.8, 29.43], [5.24, 4.56, 27.26], [3.93, 5.32, 25.07], [3.93, 3.81, 22.85], [-2.64, 4.57, 20.63], [3.82, 5.34, 18.47], [-1.33, 3.8, 29.43], [-0.02, 4.56, 27.26], [-1.33, 5.32, 25.07], [-1.33, 3.81, 22.86], [-0.01, 4.56, 20.67], [-1.29, 5.3, 18.34]], "relaxed_positions_A": [[0.01, 4.56, 6.57], [3.94, 2.28, 6.57], [-0.96, 1.67, 8.18], [-2.01, 6.83, 8.17], [2.98, 5.15, 8.18], [-2.36, 4.09, 7.91], [4.73, 0.0, 7.91], [1.58, 2.74, 7.91], [3.94, 2.28, 9.44], [0.0, 4.55, 9.44], [-2.98, 5.16, 10.94], [5.96, 0.0, 10.94], [0.97, 1.67, 10.94], [-1.54, 2.68, 10.89], [3.09, 0.0, 10.89], [2.4, 4.15, 10.89], [-0.0, 4.55, 12.36], [3.94, 2.28, 12.37], [6.9, 1.68, 13.75], [1.94, 0.01, 13.75], [2.98, 5.14, 13.75], [-2.37, 4.12, 13.79], [0.81, 6.83, 13.79], [1.56, 2.72, 13.79], [3.94, 2.28, 15.49], [-0.0, 4.55, 15.42], [-2.95, 5.17, 16.33], [2.0, 6.81, 16.33], [0.94, 1.69, 16.33], [-1.49, 2.62, 16.54], [-0.94, 6.81, 16.54], [2.42, 4.24, 16.54], [2.63, 1.52, 29.5], [3.94, 2.27, 27.32], [2.63, 3.04, 25.14], [2.63, 1.52, 22.91], [3.94, 2.28, 20.7], [2.61, 2.96, 18.44], [5.26, 1.52, 29.5], [6.57, 2.27, 27.32], [5.26, 3.04, 25.14], [5.25, 1.52, 22.91], [-1.32, 2.31, 20.73], [5.18, 3.09, 18.44], [0.0, 1.52, 29.5], [1.31, 2.27, 27.32], [0.0, 3.04, 25.14], [-0.0, 1.52, 22.92], [1.3, 2.28, 20.7], [-0.01, 3.08, 18.4], [0.0, 6.07, 29.5], [5.25, -0.0, 27.32], [3.95, 0.76, 25.14], [0.01, 6.07, 22.92], [5.26, 0.01, 20.69], [4.01, 0.8, 18.44], [2.63, 6.07, 29.5], [7.88, -0.0, 27.32], [6.57, 0.76, 25.14], [2.63, 6.07, 22.92], [7.88, 0.01, 20.74], [6.64, 0.85, 18.52], [-2.63, 6.07, 29.5], [2.63, -0.0, 27.32], [1.32, 0.76, 25.14], [-2.63, 6.08, 22.92], [2.65, -0.0, 20.73], [1.34, 0.66, 18.53], [1.31, 3.79, 29.5], [2.63, 4.55, 27.32], [1.32, 5.31, 25.14], [1.31, 3.79, 22.92], [2.6, 4.54, 20.73], [1.27, 5.29, 18.39], [3.94, 3.79, 29.5], [5.25, 4.55, 27.32], [3.95, 5.31, 25.14], [3.94, 3.8, 22.91], [-2.63, 4.57, 20.7], [3.83, 5.35, 18.52], [-1.31, 3.79, 29.5], [-0.0, 4.55, 27.32], [-1.31, 5.31, 25.14], [-1.32, 3.81, 22.92], [-0.0, 4.56, 20.73], [-1.28, 5.3, 18.4]], "largest_force_eV_per_A": 0.012}, "run_times": ["structure search with the learned potential PET-MAD and D3 (86 atoms): 198 s on 16 vCPUs (AMD EPYC).", "r²SCAN+rVV10 relaxation of a slab in our DFT code, 7 runs (32 to 86 atoms): 102 to 1,356 s each on 16 vCPUs (Intel Xeon).", "r²SCAN+rVV10 single point of a slab in our DFT code, 7 runs (32 to 86 atoms): 74 to 566 s each on 16 vCPUs (Intel Xeon)."]}